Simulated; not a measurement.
{"formula": "NbO2", "space_group": "P2_1/c", "property": "relaxed structure and formation energy", "method": {"name": "r²SCAN", "program": "dft", "known_error": "On oxides and halides in our tests, it missed measured formation enthalpies by 0.07 eV per atom and volumes by 1% on average. Its competing phases and elements may have used any of our builds. Put on one zero, their energies agreed within 0.13 meV per atom in nine of ten, but about one magnetic run in fifty ended in another state."}, "notes": ["A learned potential took the relaxation's first steps, and DFT finished it. No distortion of lower symmetry was looked for, except any that an order of spins or orbitals brings, so the crystal may be unstable against one.", "The hull is built from a list of measured and predicted phases of these elements, in the same method. Most of those were relaxed by a learned potential and then loosely by DFT, which in a few left the potential's cell as it was.", "In our tests the cohesive energies of 22 transition metals missed by 0.4 eV per atom on average, and a compound carries its elements' errors in proportion.", "A label such as Nb1 counts that element's sites, in the structure's order.", "The formation energy is relative to bcc Nb and O₂ molecules."], "caution": "Some of these results are doubtful; see the notes after them.", "values": {"formation_energy_eV_per_atom": -2.755, "energy_above_hull_meV_per_atom": 38, "cohesive_energy_eV_per_atom": 6.79, "band_gap_eV": 0.37, "gap_is_direct": false, "least_direct_gap_eV": 0.49, "density_g_per_cm3": 5.72, "volume_Å3_per_atom": 12.09, "magnetic_order": "none", "dimensions_of_bonding": 3, "is_polar": false, "nearest_neighbours_Å": {"Nb–O": 1.97}, "neighbours": {"Nb1": "6 O at 1.99 to 2.21 Å and 1 Nb at 2.68 Å [NbO₆ octahedron, uneven bonds, angles 76 to 104°]", "Nb2": "6 O at 1.97 to 2.22 Å and 1 Nb at 2.68 Å [NbO₆ octahedron, uneven bonds, angles 76 to 108°]", "O1": "3 Nb (1 at 1.99, 1 at 2.02 and 1 at 2.21 Å)", "O2": "3 Nb (1 at 2.00, 1 at 2.06 and 1 at 2.07 Å)", "O3": "3 Nb (1 at 1.97, 1 at 2.01 and 1 at 2.22 Å)", "O4": "3 Nb (1 at 1.99, 1 at 2.07 and 1 at 2.10 Å)"}, "lowest_mixture_of_other_formulas": [{"formula": "Nb12O29", "space_group": "C2/m", "share_of_atoms": 0.621, "formation_energy_eV_per_atom": -2.881, "structure_is_from": "the Materials Project"}, {"formula": "Nb2O3", "space_group": "R-3", "share_of_atoms": 0.379, "formation_energy_eV_per_atom": -2.586, "structure_is_by_analogy": true}], "energy_above_that_mixture_meV_per_atom": 15}, "measured": ["Measured on NbO2 (I41/a): band gap 0.88 eV.", "Measured on NbO2 (tetragonal, I41/a): cohesive energy 6.9272 eV per atom (0 K).", "Measured on NbO2 (I41/a): density 5.9 g/cm³ (single crystal, 293 K).", "Measured on NbO2 (I41/a): density 5.9 g/cm³ (X-ray).", "Measured on NbO2 (I41/a): density 5980 kg/m³, or 5.98 g/cm³.", "Measured on NbO2 (I41/a): formation enthalpy -799.3 kJ/mol (298 K).", "Measured on NbO2 (I41/a): formation enthalpy -2.751 eV/atom (298 K).", "Measured on NbO2 (I41/a): formation enthalpy -796.2 kJ/mol, or -2.751 eV/atom (298 K).", "Measured on NbO2 (I41/a): volume 11.68 Å³/atom (diffraction).", "Measured on NbO2 (I41/a): volume 11.72 Å³/atom (diffraction)."], "structure": {"cell": {"a": 5.663, "b": 5.284, "c": 9.724, "beta": 93.97}, "sites": [["Nb", "4e", 0.1252, 0.0908, 0.3745], ["Nb", "4e", 0.3751, 0.6614, 0.3697], ["O", "4e", 0.1078, 0.0347, 0.7721], ["O", "4e", 0.1537, 0.694, 0.0101], ["O", "4e", 0.3604, 0.1974, 0.9884], ["O", "4e", 0.4168, 0.5184, 0.7669]], "relaxed_in": "r²SCAN", "before_relaxation": {"source": "a guess, made by putting other elements into another crystal's structure, and relaxing or resizing it with learned potentials", "space_group": "P2_1/c", "cell": {"a": 5.683, "b": 5.297, "c": 9.494, "beta": 92.95}, "sites": [["Nb", "4e", 0.1162, 0.0968, 0.3798], ["Nb", "4e", 0.372, 0.6511, 0.3693], ["O", "4e", 0.1123, 0.0471, 0.7641], ["O", "4e", 0.1432, 0.7254, 0.004], ["O", "4e", 0.3647, 0.2047, 0.9898], ["O", "4e", 0.4052, 0.5379, 0.7614]]}}, "notes_on_the_results": {"notes": ["With a gap as narrow as this crystal's, r²SCAN can put the wrong valley lowest, as it does in Ge.", "Through its 6 O, each Nb shares edges with 3 Nb, and corners with 6 Nb (Nb–O–Nb 127 to 168°).", "The crystal lies 38 meV per atom above another structure of this formula, one from the Materials Project in space group I4_1/a. That structure has a formation energy of −2.793 eV per atom and 11.7 Å³ per atom, and is listed with 24 atoms in its primitive cell. On its own mesh of k-points, that structure's gap is 0.5 eV in r²SCAN (a full calculation, which looks between those k-points, may find it up to 1 eV narrower, or closed).", "No lower state came from starting with parallel or opposed spins.", "The band gap is indirect, from a point near k = (0.4, 0, −0.18) to a point near k = (0.13, 0.19, −0.28). The least direct gap lies at a point near k = (0.2, 0.03, −0.29). Here k is in the reciprocal axes of the conventional cell.", "In r²SCAN, a gap as narrow as this crystal's is often half the real one, or less."]}, "run_times": {"relaxation_and_ground_state": ["The learned potential PET-MAD, first guess at the structure, which DFT may not use (24 atoms): 12 s on 4 vCPUs (Intel Xeon).", "r²SCAN single point, 2 runs (24 atoms): 11 s (48 k-points, light settings) and 38 s (36 k-points, spin-polarised) on 4 vCPUs (AMD EPYC).", "r²SCAN single point, 4 runs (24 atoms): from 7 s to 12 s (both of those: 48 k-points, spin-polarised, light settings) on 16 vCPUs (AMD EPYC), summing to 37 s.", "r²SCAN relaxation (24 atoms, 150 k-points, 11 steps): 24 s on 16 vCPUs (AMD EPYC).", "r²SCAN single point with band energies, 4 runs (24 atoms, 90 k-points): from 8 s (bands at 15 k-points) to 20 s (bands at 150 k-points) on 16 vCPUs (AMD EPYC), summing to 53 s.", "Together these used 34 vCPU-minutes."]}}